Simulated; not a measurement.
{"material": "amorphous SiO₂/largely crystalline HfO₂ with an oxide layer of 50% Gd and 50% Sc, at 3.6×10¹⁴ cations/cm²", "family": "thinner and thicker dipole layers between amorphous silica and largely crystalline hafnia", "design": {"dopant": "Gd", "codopant": "Sc", "share": 50, "cations": 4}, "added_cations_1e14_per_cm2": {"Gd": 1.81, "Sc": 1.81}, "method": "Learned potentials made this structure. NEP89 quenched the two films, and PET-MAD relaxed them, and then, with every mass set to 25 u, melted the middle of the stack at 5000 K, held it at 3200 K for 4.5 ps, cooled it to 1400 K in 9 ps and then to 100 K, and relaxed it. r²SCAN in VASP at 420 eV (PAW, Γ point, dipole correction) then relaxed it for up to 12 steps, towards 0.12 eV/Å. Atoms tagged 0 stayed where the potentials put them, and those tagged 2 moved as one body. A threshold shift is the vacuum step of a blank, which is the same stack with a layer of HfO₂, less this stack's. The learned potential is poor for open 4f shells, so it melted Y in place of Gd, and only the DFT relaxation tells the two apart. There Gd is trivalent, with its 4f electrons held in the core, so their levels are left out of the gap. Our DFT code has no PAW file of Eu, Gd or Yb with 4f in the core, so VASP calculated these cells. The undoped ones are our DFT code's. The blank's layer has as many cations as this one. What HSE06 adds to the blank is taken from a blank with eight. No cell was tested for whether bonds still join the silica to the hafnia.", "check_against_measurements": "At this dose the method failed its check. With La, Al and Y, mean shifts from the blank were 0.165 V off, where predicting no shift gives 0.166, though the three came out in the measured order. From the stack with no layer, which wasn't the check's zero, they were 0.05 V off. The measured values were interpolated or scaled from other doses, and the other elements and quantities are unchecked at this one. Measured with Gd alone, in other stacks: about −0.35 V from a cap of unknown dose, though +0.11 V without the gate's silicon overlayer (Caraveo-Frescas et al., Applied Physics Letters, 2012). Measured with Sc alone, in other stacks: −0.05 V for a whole film of its oxide, with fixed charge taken out (Adachi et al., ECS Transactions 11(4), 157, 2007).", "limits": "There is no silicon channel, gate metal or fixed charge, and the layer was put at the interface by hand. The potentials have no explicit long-range electrostatics. PET-MAD's energies favour large dipoles more than r²SCAN's do, so it probably exaggerates differences between layers. The slab's free faces can set its gap. The melt's height is fixed by an assumed volume for each oxide, which the added thickness mostly repeats.", "note": "This is one small glass. Its step scatters from glass to glass by 0.6 to 1.2 V, depending on the layer, so only the mean of many is a prediction. A state's shares are of its weight inside VASP's PAW spheres, and another division would give other shares.", "zero_of_the_shifts": "The blank only adds HfO₂ to HfO₂, which should shift nothing, yet its vacuum step lies 0.21 ± 0.05 V from that of the stack with no layer, for an unknown cause. So the zero of these shifts is unsure by about that much, and those from the blank were mostly more negative than the measured ones. This layer's mean shift is negative from the blank and positive from the stack with no layer, so the calculation doesn't show which way it moves a threshold.", "threshold_shift_of_all_cells_V": {"mean": -0.132, "standard_error": 0.083, "cells": 128, "mean_from_the_stack_with_no_layer": 0.081}, "r2SCAN": {"vacuum_step_hafnia_less_silica_eV": -1.139, "slab_gap_eV": 4.202, "highest_filled_state_shares": {"O": 0.93, "Si": 0.0, "Hf": 0.04, "Sc": 0.0, "Gd": 0.03}, "lowest_empty_state_shares": {"O": 0.14, "Si": 0.0, "Hf": 0.85, "Sc": 0.01, "Gd": 0.0}, "threshold_shift_V": -0.653, "largest_force_left_eV_per_angstrom": 0.546, "dopants": {"Gd": {"effective_coordination_number": 4.63, "oxygen_bond_angstrom": 2.282, "share_of_its_oxygens_on_Si": 0.4, "share_of_its_oxygens_on_Hf": 0.7}, "Sc": {"effective_coordination_number": 4.96, "oxygen_bond_angstrom": 2.065, "share_of_its_oxygens_on_Si": 0.09, "share_of_its_oxygens_on_Hf": 1.0}}, "Si_O_Si_bridges": 43, "oxygens_on_one_Si": 10, "O_O_bonds": 0}, "structure_from_the_learned_potentials": {"cell_angstrom": [10.5, 10.5, 28.0], "elements": "O Si O O O O O O O O O O O Si Si Si O O Si Si O O O O Si Si O Si Si O Si O Si O O O O Si O Si Si O O O Si O O O O O Si O O O O O O O Si O Si O Si O O Si Si Si Si O O O O Hf O O O Hf O O O Hf O O Hf O O Hf Hf O O Hf O O O O Hf O O O O Hf Hf O Hf O Hf Hf O Hf O O O Hf O O Hf O O Hf O O O Hf Hf O Hf O O O O Hf Hf O O Hf O O O O O Hf O O O O Sc Sc O O Gd Gd O O", "tags": "1001100011101111001100100000111001101100011111010110100111100001110011001211212221112211222111111221212222212112122211212211211122122112211122211111111111", "positions_angstrom": [[8.212, 9.203, 11.945], [8.002, 7.991, 6.145], [7.133, 3.147, 7.516], [7.557, 7.316, 9.98], [2.545, 6.534, 11.094], [8.863, 3.274, 5.608], [6.727, 7.056, 5.758], [1.797, 2.548, 8.595], [1.997, 5.883, 13.722], [1.704, 1.432, 17.018], [4.8, 5.425, 10.127], [3.029, 1.208, 6.681], [1.848, 1.114, 12.147], [7.021, 8.626, 11.023], [9.783, 2.906, 11.936], [1.966, 0.453, 15.746], [7.755, 9.486, 5.483], [6.931, 1.698, 5.259], [4.236, 3.971, 12.049], [4.559, 8.936, 12.372], [6.109, 5.636, 7.891], [7.339, 0.576, 7.62], [10.427, 3.133, 10.453], [2.779, 5.827, 8.497], [5.842, 5.8, 6.304], [6.678, 1.872, 8.386], [9.803, 2.257, 8.064], [6.895, 0.259, 6.061], [4.858, 9.087, 9.541], [4.34, 5.468, 12.713], [3.051, 6.466, 12.67], [10.271, 7.116, 8.276], [10.006, 3.238, 6.745], [5.9, 8.008, 12.0], [3.263, 1.023, 14.976], [5.298, 10.439, 6.063], [5.694, 3.397, 11.683], [7.06, 3.563, 10.853], [10.113, 4.796, 7.191], [2.876, 5.554, 6.897], [8.895, 7.682, 8.935], [7.137, 2.229, 9.888], [8.285, 3.508, 11.939], [6.34, 9.706, 10.02], [9.669, 8.424, 11.704], [0.44, 0.637, 9.951], [8.03, 8.326, 7.73], [3.049, 4.016, 10.862], [1.516, 6.285, 6.312], [3.914, 7.406, 19.041], [0.53, 0.455, 11.579], [4.183, 9.732, 8.229], [5.013, 10.143, 13.311], [0.881, 2.665, 6.096], [4.234, 6.1, 6.173], [9.703, 8.479, 10.083], [3.509, 7.961, 13.133], [3.957, 9.31, 10.884], [3.194, 5.458, 10.043], [3.01, 3.944, 6.704], [10.464, 6.344, 6.852], [6.355, 4.455, 5.489], [4.367, 0.51, 7.266], [0.299, 3.433, 13.04], [0.326, 9.456, 12.173], [6.084, 6.113, 9.431], [2.219, 2.569, 7.015], [7.271, 3.165, 5.903], [0.381, 2.123, 9.279], [5.226, 7.571, 9.189], [9.401, 7.14, 5.846], [5.075, 1.674, 8.169], [3.958, 9.989, 18.46], [9.159, 10.094, 22.313], [7.376, 2.041, 19.067], [0.339, 7.01, 18.882], [5.658, 8.63, 20.92], [9.313, 0.516, 18.504], [2.159, 0.853, 20.733], [2.16, 3.378, 20.921], [7.409, 0.887, 22.689], [5.549, 0.887, 18.534], [2.422, 6.991, 16.962], [7.162, 4.96, 10.058], [7.408, 7.512, 21.209], [3.907, 6.138, 22.68], [0.349, 1.995, 19.027], [0.35, 8.324, 17.221], [2.159, 10.095, 22.314], [3.91, 8.946, 22.74], [9.157, 0.848, 20.73], [3.937, 8.488, 17.2], [0.511, 9.84, 18.687], [7.074, 4.924, 17.885], [5.839, 1.909, 16.831], [7.384, 7.23, 19.124], [5.393, 0.716, 14.958], [3.909, 0.888, 22.684], [2.159, 8.628, 20.922], [2.151, 9.466, 16.407], [5.66, 6.104, 20.728], [1.921, 2.404, 13.69], [3.909, 2.263, 21.214], [9.159, 3.373, 20.924], [5.659, 4.847, 22.31], [7.406, 3.698, 22.739], [3.907, 7.514, 21.211], [7.368, 8.605, 16.931], [7.408, 8.946, 22.736], [5.64, 6.033, 18.63], [5.65, 7.329, 17.039], [0.41, 3.695, 22.739], [7.236, 1.149, 14.549], [5.66, 10.096, 22.313], [9.16, 8.625, 20.921], [0.406, 6.136, 22.689], [8.949, 5.901, 18.593], [1.352, 4.699, 17.589], [9.162, 6.097, 20.728], [2.445, 5.853, 18.687], [2.153, 6.102, 20.73], [3.909, 3.697, 22.739], [8.904, 7.176, 17.038], [1.341, 5.547, 15.534], [0.408, 7.508, 21.214], [7.881, 8.627, 14.994], [0.345, 3.04, 17.076], [0.388, 7.473, 15.38], [0.409, 8.944, 22.741], [7.408, 6.139, 22.681], [1.593, 3.476, 15.415], [2.158, 4.846, 22.312], [7.408, 2.26, 21.215], [9.175, 1.783, 16.839], [4.084, 4.827, 18.547], [0.409, 2.26, 21.213], [5.659, 3.38, 20.919], [9.63, 7.089, 12.541], [0.731, 0.726, 14.736], [9.965, 4.961, 15.532], [5.661, 0.854, 20.732], [9.159, 4.845, 22.313], [0.407, 0.885, 22.685], [5.426, 9.703, 16.27], [9.693, 1.253, 12.212], [9.359, 4.052, 18.095], [2.224, 0.653, 18.777], [7.572, 3.029, 17.39], [9.38, 9.699, 16.79], [7.34, 10.082, 18.321], [9.057, 6.723, 14.581], [9.006, 0.089, 14.57], [3.714, 3.01, 13.226], [3.917, 1.931, 19.143]]}, "structure_after_r2SCAN": {"cell_angstrom": [10.5, 10.5, 28.0], "elements": "O Si O O O O O O O O O O O Si Si Si O O Si Si O O O O Si Si O Si Si O Si O Si O O O O Si O Si Si O O O Si O O O O O Si O O O O O O O Si O Si O Si O O Si Si Si Si O O O O Hf O O O Hf O O O Hf O O Hf O O Hf Hf O O Hf O O O O Hf O O O O Hf Hf O Hf O Hf Hf O Hf O O O Hf O O Hf O O Hf O O O Hf Hf O Hf O O O O Hf Hf O O Hf O O O O O Hf O O O O Sc Sc O O Gd Gd O O", "tags": "1001100011101111001100100000111001101100011111010110100111100001110011001211212221112211222111111221212222212112122211212211211122122112211122211111111111", "positions_angstrom": [[8.161, 9.352, 11.885], [8.002, 7.991, 6.145], [7.133, 3.147, 7.516], [7.546, 7.371, 10.0], [2.499, 6.497, 11.1], [8.863, 3.274, 5.608], [6.727, 7.056, 5.758], [1.797, 2.548, 8.595], [1.788, 5.989, 13.68], [0.811, 1.648, 16.782], [4.748, 5.417, 10.146], [3.029, 1.208, 6.681], [1.692, 1.305, 12.206], [6.972, 8.685, 10.996], [9.677, 3.026, 11.811], [1.144, 0.641, 15.566], [7.755, 9.486, 5.483], [6.931, 1.698, 5.259], [4.161, 3.887, 12.153], [4.426, 8.969, 12.344], [6.109, 5.636, 7.891], [7.339, 0.576, 7.62], [10.351, 3.24, 10.345], [2.779, 5.827, 8.497], [5.842, 5.8, 6.304], [6.678, 1.872, 8.386], [9.803, 2.257, 8.064], [6.895, 0.259, 6.061], [4.801, 9.068, 9.536], [4.188, 5.384, 12.823], [2.946, 6.452, 12.693], [10.271, 7.116, 8.276], [10.006, 3.238, 6.745], [5.858, 8.131, 12.031], [2.559, 1.128, 14.947], [5.298, 10.439, 6.063], [5.616, 3.381, 11.715], [6.963, 3.584, 10.854], [10.113, 4.796, 7.191], [2.876, 5.554, 6.897], [8.895, 7.682, 8.935], [7.085, 2.254, 9.897], [8.184, 3.603, 11.926], [6.253, 9.744, 10.004], [9.623, 8.513, 11.691], [0.447, 0.691, 9.964], [8.03, 8.326, 7.73], [3.004, 3.976, 10.944], [1.516, 6.285, 6.312], [3.108, 7.716, 18.736], [0.436, 0.563, 11.597], [4.183, 9.732, 8.229], [4.617, 10.302, 13.176], [0.881, 2.665, 6.096], [4.234, 6.1, 6.173], [9.691, 8.518, 10.071], [3.474, 7.923, 13.134], [3.84, 9.232, 10.832], [3.149, 5.416, 10.062], [3.01, 3.944, 6.704], [10.464, 6.344, 6.852], [6.355, 4.455, 5.489], [4.367, 0.51, 7.266], [0.176, 3.638, 12.871], [0.265, 9.549, 12.161], [6.024, 6.107, 9.427], [2.219, 2.569, 7.015], [7.271, 3.165, 5.903], [0.373, 2.155, 9.27], [5.214, 7.563, 9.201], [9.401, 7.14, 5.846], [5.075, 1.674, 8.169], [3.173, 10.263, 18.121], [8.32, 10.37, 22.008], [6.531, 2.334, 18.784], [-0.483, 7.315, 18.591], [4.82, 8.906, 20.615], [8.494, 0.828, 18.221], [1.32, 1.129, 20.428], [1.32, 3.655, 20.617], [6.57, 1.164, 22.384], [4.746, 1.168, 18.223], [1.817, 7.15, 16.614], [7.094, 4.995, 10.088], [6.569, 7.788, 20.905], [3.068, 6.414, 22.376], [-0.491, 2.307, 18.759], [-0.545, 8.616, 16.97], [1.32, 10.372, 22.01], [3.071, 9.222, 22.436], [8.318, 1.124, 20.425], [3.184, 8.759, 16.868], [-0.367, 10.112, 18.428], [6.266, 5.234, 17.595], [5.065, 2.218, 16.531], [6.558, 7.509, 18.85], [4.722, 1.156, 14.669], [3.07, 1.164, 22.38], [1.32, 8.905, 20.617], [1.272, 9.645, 16.202], [4.82, 6.381, 20.423], [1.682, 2.639, 13.69], [3.07, 2.539, 20.909], [8.32, 3.65, 20.62], [4.82, 5.123, 22.005], [6.567, 3.974, 22.435], [3.068, 7.79, 20.906], [6.544, 8.958, 16.571], [6.569, 9.222, 22.432], [4.841, 6.35, 18.33], [4.885, 7.643, 16.747], [-0.429, 3.971, 22.435], [6.619, 1.452, 14.373], [4.821, 10.373, 22.008], [8.321, 8.901, 20.617], [-0.433, 6.412, 22.385], [8.119, 6.201, 18.317], [0.53, 5.016, 17.346], [8.323, 6.374, 20.424], [1.679, 6.143, 18.392], [1.314, 6.378, 20.426], [3.07, 3.973, 22.434], [8.084, 7.46, 16.751], [0.716, 5.779, 15.324], [-0.431, 7.784, 20.91], [7.158, 8.839, 14.678], [-0.451, 3.35, 16.796], [-0.344, 7.598, 15.204], [-0.43, 9.221, 22.436], [6.569, 6.415, 22.376], [1.106, 3.725, 15.308], [1.319, 5.122, 22.008], [6.569, 2.537, 20.91], [8.4, 2.101, 16.604], [3.3, 5.122, 18.294], [-0.43, 2.536, 20.909], [4.82, 3.656, 20.614], [9.426, 7.192, 12.522], [0.045, 1.007, 14.459], [9.333, 5.03, 15.241], [4.822, 1.13, 20.428], [8.32, 5.121, 22.008], [-0.432, 1.162, 22.38], [4.715, 10.052, 15.994], [9.53, 1.376, 12.034], [8.555, 4.379, 17.788], [1.425, 0.873, 18.502], [6.792, 3.334, 17.1], [8.565, 9.995, 16.463], [6.558, 10.377, 18.033], [8.293, 6.827, 14.399], [8.319, 0.261, 14.134], [3.713, 2.871, 13.374], [3.102, 2.179, 18.838]]}, "run_times": ["melt and quench of 2 cells with the learned potential PET-MAD, 64 runs (154 atoms): 2,725 to 5,747 s each on 4 vCPUs (AMD EPYC, Intel Xeon).", "r²SCAN relaxation in VASP, 128 runs (154 atoms): 889 to 4,118 s each on 16 vCPUs (AMD EPYC, Intel Xeon).", "HSE06 single point in VASP, 4 runs (154 atoms): 1,072 to 1,148 s each on 16 vCPUs (AMD EPYC, Intel Xeon)."]}